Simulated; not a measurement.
{"formula": "BaAg2SnSe2S2", "space_group": "C2", "property": "refractive index and optical absorption", "method": {"name": "r²SCAN+rVV10 by independent particles, moved to HSE06's gap, without excitons, local fields, phonons or spin–orbit coupling", "program": "dft", "known_error": "In our tests on 54 crystals with direct gaps over 1.2 eV, it missed the refractive index measured below the gap by 3% on average, while Abbe numbers were about a quarter too high, and absorption near the edge was often only half the measured."}, "notes": ["The onsets share the error of HSE06's gap. In our tests on 80 compounds of Cu or Ag, HSE06 missed the measured gap by 0.35 eV on average, and was usually too narrow.", "Coordinates of k are in the reciprocal axes of the conventional cell.", "The remaining notes are on the crystal's structure and ground state.", "r²SCAN+rVV10 puts Cu's and Ag's filled d levels too high, so such a compound's gap is typically 0.6 to 1.1 eV too narrow, and can close."], "caution": "Some of these results are doubtful; see the notes after them.", "values": {"refractive_index_at_long_wavelengths": 2.56, "electronic_permittivity": 6.53, "refractive_index_at_589_nm": 2.81, "refractive_index_at_589_nm_by_polarisation": {"along b": 2.64, "at 16° from a": 2.87, "at 27° from c": 2.92}, "birefringence_at_long_wavelengths": 0.179, "birefringence_at_589_nm": 0.276, "abbe_number": null, "onset_of_direct_absorption_at_1_per_μm_eV": 2.38, "onset_above_band_gap_eV": 1.26, "onset_of_direct_absorption_at_10_per_μm_eV": 2.86, "direct_absorption_at_589_nm_per_μm": 0.38, "efficiency_of_an_ideal_solar_cell_0.5_μm_thick_by_direct_absorption_percent": 8.4}, "structure": {"cell": {"a": 9.968, "b": 8.215, "c": 7.001, "beta": 132.87}, "sites": [["Ag", "2a", 0, 0, 0], ["Ag", "2a", 0, 0.3648, 0], ["Ba", "2b", 0, 0.6959, 0.5], ["Sn", "2b", 0, 0.2025, 0.5], ["Se", "4c", 0.2031, 0.0254, 0.9035], ["S", "4c", 0.1897, 0.369, 0.4825]], "relaxed_in": "r²SCAN+rVV10", "starting_structure": "a calculated one from the Open Quantum Materials Database"}, "ground_state": {"method": "r²SCAN+rVV10", "program": "dft", "energy_above_hull_meV_per_atom": 6, "magnetic_order": "none"}, "notes_on_the_results": {"notes": ["Every transition is moved up by 0.59 eV, which makes the least direct gap 1.54 eV, as in HSE06. The band gap in HSE06 is 1.13 eV, and without phonons nothing is absorbed between the two.", "The transition across r²SCAN+rVV10's least direct gap, at the zone-boundary point k = (0, 1, 0), is weak: its Kane energy 2|p|²/m is 0.06 eV, as a mean over polarisations. The first transition at that point whose mean Kane energy is 1 eV or more lies 1.46 eV higher.", "Direct absorption that is under 1 per μm, but can still matter in a thick piece, begins at the least direct gap of 1.54 eV.", "Some polarisation reaches 1 per μm at 2.20 eV, and at 2.58 eV all of them do, a spread of 0.37 eV. The first polarisation lies at 5° from c and the last along b, 90° apart.", "Up to 9 eV, the mean ε₂, smoothed, has peaks of 6.9 at 3.7 eV and 8.3 at 6.2 eV.", "Light of 589 nm lies above the direct gap, so the index there is the real part of a complex one, which we haven't tested and which can change fast with the wavelength. The mean index rises by 0.2886 from 656 to 486 nm, for an Abbe number of 6.3, which doesn't count, since the crystal absorbs at or near those wavelengths.", "Sunlight (AM1.5G) offers 43.6 mA/cm² above the band gap of 1.13 eV, of which a film 500 nm thick on a mirror, with no reflection at its front, absorbs 11.5 by direct transitions. With only the radiative loss of a perfect absorber with that gap, a film's efficiency would be 8.4%. With so indirect a gap a real film also absorbs with a phonon's help, as silicon does, and could be far more efficient."]}, "run_times": {"this_property": ["HSE06 single point with band energies (8 atoms, 80 k-points, bands at 1 k-point): 37 s on 16 vCPUs (AMD EPYC).", "r²SCAN+rVV10 single point with independent-particle optics, 2 runs (8 atoms, 180 k-points): 62 s (1 k-point for the optics, 18 empty bands) and 10 min (44 empty bands) on 4 vCPUs (AMD EPYC).", "Together these used 54 vCPU-minutes."]}}